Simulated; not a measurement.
{"formula": "CaAu2Ge", "space_group": "Cmcm", "property": "relaxed structure and formation energy", "method": {"name": "r²SCAN", "program": "our DFT code", "known_error": "On alloys and other crystals with few anions or none in our tests, it missed measured formation enthalpies by 0.05 eV per atom and volumes by 1.5% on average. Its competing phases and elements may have used any of our builds. Put on one zero, their energies agreed within 0.13 meV per atom in nine of ten, but about one magnetic run in fifty ended in another state."}, "notes": ["A learned potential took the relaxation's first steps, and DFT finished it. No distortion of lower symmetry was looked for, except any that an order of spins or orbitals brings, so the crystal may be unstable against one.", "The values with spin–orbit coupling rest on a further run, with no atom moved. All the others leave it out. In our tests on six compounds, our DFT code and VASP differed by 0.01 eV per atom on average in the coupling's effect on the formation energy.", "The hull is built from a list of measured and predicted phases of these elements, in the same method. Most of those were relaxed by a learned potential and then loosely by DFT, which in a few left the potential's cell as it was.", "In our tests the cohesive energies of 22 transition metals missed by 0.4 eV per atom on average, and a compound carries its elements' errors in proportion.", "The states at the Fermi level are averaged over about 0.1 eV.", "The formation energy is relative to fcc Ca, fcc Au and diamond Ge."], "structure": {"cell": {"a": 4.301, "b": 10.409, "c": 7.204}, "sites": [["Ca", "4c", 0, 0.0589, 0.25], ["Au", "8f", 0, 0.3647, 0.0524], ["Ge", "4c", 0, 0.7705, 0.25]], "relaxed_in": "r²SCAN", "before_relaxation": {"source": "a calculated one from the Alexandria database", "space_group": "Cmcm", "cell": {"a": 4.335, "b": 10.496, "c": 7.325}, "sites": [["Ca", "4c", 0, 0.059, 0.25], ["Au", "8f", 0, 0.3647, 0.0527], ["Ge", "4c", 0, 0.7703, 0.25]]}}, "values": {"formation_energy_eV_per_atom": -0.573, "energy_above_hull_meV_per_atom": 47, "cohesive_energy_eV_per_atom": 3.78, "band_gap_eV": 0.0, "states_at_fermi_level_per_eV_per_atom": 0.33, "unenhanced_sommerfeld_coefficient_mJ_per_K2_per_mol_of_atoms": 0.77, "density_g_per_cm3": 10.43, "volume_Å3_per_atom": 20.16, "magnetic_order": "none", "formation_energy_with_spin_orbit_eV_per_atom": -0.585, "band_gap_with_spin_orbit_eV": 0.0, "states_at_fermi_level_with_spin_orbit_per_eV_per_atom": 0.33, "dimensions_of_bonding": 3, "is_polar": false, "nearest_neighbours_Å": {"Au–Ge": 2.59, "Ca–Ge": 3.0}, "neighbours": {"Ca": "3 Ge (1 at 3.00 and 2 at 3.08 Å), 10 Au (4 at 3.16, 4 at 3.28 and 2 at 3.49 Å) and 2 Ca at 3.80 Å", "Au": "3 Ge (1 at 2.59 and 2 at 2.76 Å), 2 Au at 2.85 and 2.92 Å and 5 Ca (2 at 3.16, 2 at 3.28 and 1 at 3.49 Å) [2 more Au at 3.30 Å]", "Ge": "6 Au (2 at 2.59 and 4 at 2.76 Å) and 3 Ca (1 at 3.00 and 2 at 3.08 Å)"}, "lowest_mixture_of_other_formulas": [{"formula": "Ca3Au9Ge2", "space_group": "Pnnm", "share_of_atoms": 0.583, "formation_energy_eV_per_atom": -0.557, "structure_is_from": "the Materials Project"}, {"formula": "CaAuGe", "space_group": "Pnma", "share_of_atoms": 0.375, "formation_energy_eV_per_atom": -0.788, "structure_is_from": "the Materials Project"}, {"formula": "Ge", "share_of_atoms": 0.042}], "energy_above_that_mixture_meV_per_atom": 47}, "notes_on_the_results": {"notes": ["Another structure of this formula, one from Alexandria in space group Pnma, lies 10 meV per atom below the crystal. That structure has a formation energy of −0.583 eV per atom and 20.2 Å³ per atom, and is listed with 16 atoms in its primitive cell. On its own mesh of k-points, that structure's gap is zero in r²SCAN.", "No lower state came from starting with parallel or opposed spins."]}, "run_times": {"relaxation_and_ground_state": ["The learned potential PET-MAD, first guess at the structure, which DFT may not use (8 atoms): 12 s on 4 vCPUs (Intel Xeon).", "Our DFT code, r²SCAN single point, 8 runs (8 atoms): from 12 s (240 k-points, light settings) to 24 s (576 k-points) on 4 vCPUs (AMD EPYC), summing to 2.3 min.", "Our DFT code, r²SCAN single point, 4 runs (16 atoms, spin-polarised, light settings): from 11 s to 21 s (both of those: 150 k-points) on 16 vCPUs (AMD EPYC), summing to 64 s.", "Our DFT code, r²SCAN relaxation (8 atoms, 240 k-points, 5 steps): 12 s on 16 vCPUs (AMD EPYC).", "Our DFT code, r²SCAN single point with band energies (8 atoms, 288 k-points, bands at 244 k-points): 21 s on 16 vCPUs (AMD EPYC).", "Our DFT code, r²SCAN single point with density of states (8 atoms, 108 k-points, 864-point k-mesh for the density of states): 22 s on 4 vCPUs (AMD EPYC).", "Our DFT code, r²SCAN+SOC single point with density of states (8 atoms, 108 k-points, 864-point k-mesh for the density of states): 22 s on 16 vCPUs (AMD EPYC).", "Together these used 43 vCPU-minutes."]}}